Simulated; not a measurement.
{"series": "Exchange of MeCp in Pt(MeCp)Me3 with a co-reactant, in the gas", "what_changes": "the co-reactant", "about": "These values are gathered from the members' own records, and the series may have further members that aren't given here. A pair of members is compared in the methods that have both. The methods disagree on it if two put it in opposite orders, each by more than any stated margin, and it's otherwise too close to tell if one is within that margin. Signs are counted likewise. A percentage is null where the mean size is within the margin. Agreement between methods doesn't show that they're right.", "quantities": [{"quantity": "the reaction's enthalpy at 298 K, in kJ/mol", "methods_and_checks": ["Single points, in Gaussian bases, on PBE0-D3(BJ) structures, with shared vibrational and spin–orbit terms. CCSD(T) is in a triple-zeta basis, with MP2's correction to quadruple zeta. A member may never have been made. The check that follows covers only the members that are marked as within it. On 30 measured exchange enthalpies (nearly all the mean, per ligand, of replacing all of a centre's halides, methyls or hydrides with HF or water), ωB97M-V is off by a mean of 5 kJ/mol (11%), and passes the marks that were set beforehand."], "members": [{"member": "H2, which leaves H on the centre and gives H–MeCp", "note": "In PBE0-D3(BJ), PtHMe3 has a rearranged form, with 1 C–H bond formed, that is about 106 kJ/mol lower. The values are for the intact form.", "ωB97M-V": 169.9, "PBE0-D3(BJ)": 160.2, "r²SCAN-D4": 158.5, "ωB97M(2)": 194.9, "CCSD(T)": 175.3}, {"member": "HF, which leaves F on the centre and gives H–MeCp", "ωB97M-V": 131.6, "PBE0-D3(BJ)": 128.8, "r²SCAN-D4": 108.7, "ωB97M(2)": 154.9, "CCSD(T)": 141.5}, {"member": "NH3, which leaves NH2 on the centre and gives H–MeCp", "ωB97M-V": 171.1, "PBE0-D3(BJ)": 162.2, "r²SCAN-D4": 150.9, "ωB97M(2)": 187.6, "CCSD(T)": 168.7}, {"member": "H2O, which leaves OH on the centre and gives H–MeCp", "note": "In PBE0-D3(BJ), PtMe3(OH) keeps 1 stray imaginary mode, of up to 68i cm⁻¹, which pushing the atoms that way didn't remove.", "ωB97M-V": 165.0, "PBE0-D3(BJ)": 159.2, "r²SCAN-D4": 142.0, "ωB97M(2)": 181.9, "CCSD(T)": 166.8}], "agreement": {"margin": 4.0, "all methods": {"on_each_member's_sign": {"agree": 4, "disagree": 0}, "on_each_pair's_order": {"agree": 3, "disagree": 0, "too_close_to_tell": 3}}, "PBE0-D3(BJ) against ωB97M-V": {"on_each_member's_sign": {"agree": 4, "disagree": 0}, "on_each_pair's_order": {"agree": 3, "disagree": 0, "too_close_to_tell": 3}, "mean_difference": -6.8, "mean_absolute_difference_as_percent_of_the_mean_size": 4.3, "mean_absolute_difference_in_changes_between_members_as_percent_of_their_mean_size": 19.3}, "r²SCAN-D4 against ωB97M-V": {"on_each_member's_sign": {"agree": 4, "disagree": 0}, "on_each_pair's_order": {"agree": 5, "disagree": 0, "too_close_to_tell": 1}, "mean_difference": -19.4, "mean_absolute_difference_as_percent_of_the_mean_size": 12.2, "mean_absolute_difference_in_changes_between_members_as_percent_of_their_mean_size": 30.4}, "ωB97M(2) against ωB97M-V": {"on_each_member's_sign": {"agree": 4, "disagree": 0}, "on_each_pair's_order": {"agree": 5, "disagree": 0, "too_close_to_tell": 1}, "mean_difference": 20.4, "mean_absolute_difference_as_percent_of_the_mean_size": 12.8, "mean_absolute_difference_in_changes_between_members_as_percent_of_their_mean_size": 25.9}, "CCSD(T) against ωB97M-V": {"on_each_member's_sign": {"agree": 4, "disagree": 0}, "on_each_pair's_order": {"agree": 4, "disagree": 0, "too_close_to_tell": 2}, "mean_difference": 3.68, "mean_absolute_difference_as_percent_of_the_mean_size": 3.1, "mean_absolute_difference_in_changes_between_members_as_percent_of_their_mean_size": 32.8}}}, {"quantity": "the saddle point's enthalpy over the separate reactants at 298 K, in kJ/mol", "methods_and_checks": ["Single points, in Gaussian bases, on PBE0-D3(BJ) structures, with shared vibrational and spin–orbit terms. CCSD(T) is in a triple-zeta basis, with MP2's correction to quadruple zeta. A member may never have been made. The check that follows covers only the members that are marked as within it. A check on 9 measured activation energies (of β-hydride elimination from alkyls of B, Al and Ga, and of the decay of SiH4, Si2H6 and GeH4) missed its marks, as only 5 gave a saddle in PBE0. With ωB97M-V added for such saddles, 9 of the same cases give one, and ωB97M-V is off by a mean of 10 kJ/mol (6.3%), and most on Si2H6, whose saddle lies under its products. Its changes between like molecules are 83% off, and too few are clear for a verdict. Any complex of the two reactants isn't calculated here. Where a Lewis acid meets a base such as NH3 or H2O, the barrier from their complex can be higher by 100 kJ/mol or more."], "members": [{"member": "H2, which leaves H on the centre and gives H–MeCp", "note": "Oxidative addition followed by reductive elimination, a common path on a centre with d electrons to spare, wasn't searched. In PBE0-D3(BJ), PtHMe3 has a rearranged form, with 1 C–H bond formed, that is about 106 kJ/mol lower. The values are for the intact form.", "ωB97M-V": 170.4, "PBE0-D3(BJ)": 142.4, "r²SCAN-D4": 133.6, "ωB97M(2)": 176.7, "CCSD(T)": 170.9}, {"member": "HF, which leaves F on the centre and gives H–MeCp", "note": "In enthalpy the saddle lies below the separate products, so parting those takes more than this barrier.", "ωB97M-V": 62.2, "PBE0-D3(BJ)": 52.2, "r²SCAN-D4": 24.8, "ωB97M(2)": 72.5, "CCSD(T)": 74.4}, {"member": "NH3, which leaves NH2 on the centre and gives H–MeCp", "note": "In enthalpy the saddle lies below the separate products, so parting those takes more than this barrier.", "ωB97M-V": 121.7, "PBE0-D3(BJ)": 107.5, "r²SCAN-D4": 93.1, "ωB97M(2)": 124.7, "CCSD(T)": 118.2}, {"member": "H2O, which leaves OH on the centre and gives H–MeCp", "note": "In enthalpy the saddle lies below the separate products, so parting those takes more than this barrier. In PBE0-D3(BJ), PtMe3(OH) keeps 1 stray imaginary mode, of up to 68i cm⁻¹, which pushing the atoms that way didn't remove.", "ωB97M-V": 98.8, "PBE0-D3(BJ)": 85.8, "r²SCAN-D4": 63.4, "ωB97M(2)": 103.8, "CCSD(T)": 101.1}], "agreement": {"margin": 4.0, "all methods": {"on_each_member's_sign": {"agree": 4, "disagree": 0}, "on_each_pair's_order": {"agree": 6, "disagree": 0}}, "PBE0-D3(BJ) against ωB97M-V": {"on_each_member's_sign": {"agree": 4, "disagree": 0}, "on_each_pair's_order": {"agree": 6, "disagree": 0}, "mean_difference": -16.3, "mean_absolute_difference_as_percent_of_the_mean_size": 14.4, "mean_absolute_difference_in_changes_between_members_as_percent_of_their_mean_size": 15.9}, "r²SCAN-D4 against ωB97M-V": {"on_each_member's_sign": {"agree": 4, "disagree": 0}, "on_each_pair's_order": {"agree": 6, "disagree": 0}, "mean_difference": -34.6, "mean_absolute_difference_as_percent_of_the_mean_size": 30.5, "mean_absolute_difference_in_changes_between_members_as_percent_of_their_mean_size": 8.0}, "ωB97M(2) against ωB97M-V": {"on_each_member's_sign": {"agree": 4, "disagree": 0}, "on_each_pair's_order": {"agree": 6, "disagree": 0}, "mean_difference": 6.15, "mean_absolute_difference_as_percent_of_the_mean_size": 5.4, "mean_absolute_difference_in_changes_between_members_as_percent_of_their_mean_size": 6.7}, "CCSD(T) against ωB97M-V": {"on_each_member's_sign": {"agree": 4, "disagree": 0}, "on_each_pair's_order": {"agree": 6, "disagree": 0}, "mean_difference": 2.88, "mean_absolute_difference_as_percent_of_the_mean_size": 4.1, "mean_absolute_difference_in_changes_between_members_as_percent_of_their_mean_size": 14.1}}}]}